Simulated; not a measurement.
{"formula": "U3Pd3Sb4", "space_group": "I-43d", "property": "a calculation that gave no result", "of": {"calculation": "an absorption spectrum", "settings": {"gap": "HSE06", "wavelength": 589, "thickness": 500}}, "method": {"name": "an absorption spectrum, for the crystal as relaxed in r²SCAN", "program": "dft"}, "notes": ["The remaining notes are on the crystal's structure and ground state.", "A partly filled 5f shell has several states in r²SCAN, and a calculation can end in one that is up to 0.1 eV per atom above the lowest, with another gap and another ranking of the magnetic orders.", "The ground state's moments on uranium are the spins alone, without the orbital moments that spin–orbit coupling brings. The real moments on uranium, and their order, may be quite different, or they may vanish.", "The ground state's band edges weren't searched for again with spin–orbit coupling, so its gap with that may be too wide. The ground state's two gaps alone don't show whether spin–orbit coupling has inverted the bands.", "r²SCAN can choose the wrong magnetic order, or give one to a crystal that really has none."], "caution": "The crystal's structure or ground state is in some doubt; see the notes after the results.", "structure": {"cell": {"a": 9.782}, "sites": [["U", "12a", 0.375, 0, 0.25], ["Pd", "12b", 0.875, 0, 0.25], ["Sb", "16c", 0.0845, 0.0845, 0.0845]], "relaxed_in": "r²SCAN", "starting_structure": "a calculated one from the Materials Project"}, "ground_state": {"method": "r²SCAN", "program": "dft", "energy_above_hull_meV_per_atom": 0, "magnetic_order": "antiferromagnetic"}, "notes_on_the_results": {"notes": ["It was stopped before it finished.", "The remaining notes are on the crystal's structure and ground state.", "In its magnetic order, a distortion shifts atoms by up to 0.04 Å, which is averaged out in the structure that is given.", "Without spin–orbit coupling, a narrow gap in r²SCAN of a compound of Sb, Te, Hg or Tl can be too wide as well as too narrow."]}, "run_times": {"this_calculation": ["r²SCAN single point with independent-particle optics, with its SCF unconverged, 4 runs (40 atoms, 108 k-points, spin-polarised): from 29 min (1 k-point for the optics, 253 empty bands) to 1.7 h (376 empty bands) on 32 vCPUs (AMD EPYC), summing to 3.8 h.", "r²SCAN single point with independent-particle optics, out of memory (40 atoms, 108 k-points, 376 empty bands, spin-polarised): 7 s on 32 vCPUs (AMD EPYC).", "Together these used 123 vCPU-hours."]}}